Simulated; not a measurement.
{"formula": "Zn2GeO4", "space_group": "R-3", "property": "an insulator's optical gap, which is its quasiparticle gap less the exciton's binding", "method": {"name": "G₀W₀ with the Bethe–Salpeter equation, starting from the crystal as relaxed in r²SCAN", "program": "dft", "as_run": ["Optical gap by G₀W₀ and the Bethe–Salpeter equation, in the DFT code, from r²SCAN's states on its structure from r²SCAN. Spin–orbit coupling, phonons and the ions' screening are left out. G₀W₀'s gap includes the effect of the self-energy's off-diagonal terms."], "by_quantity": ["optical gap: G₀W₀ and the Bethe–Salpeter equation, for the lowest exciton, which may be dark or indirect"], "in_general": "The lowest singlet exciton's binding energy is taken off G₀W₀'s gap from r²SCAN. Spin–orbit coupling, phonons and the ions' screening are left out. The result missed 45 measured optical gaps above 3 eV by 0.4 eV on average, against HSE06's 0.8. It averaged 0.3 eV too low above 5 eV. Those tests extrapolated the basis, where this calculation takes the DFT code's correction for it, and their errors needn't hold where compact d or f levels form a band edge. None of these tests had the self-energy's off-diagonal terms. The DFT code calculates the quasiparticle levels and solves the equation. Our own scripts extrapolate both in k-points, apply the DFT code's correction for the incomplete basis and the effect of its off-diagonal terms, subtract the binding from the gap, and use the Wannier–Mott formula for an exciton that is too wide.", "caveats": ["No parameter was fitted to measurement, but r²SCAN is G₀W₀'s usual start here because it came nearest to measured gaps in tests, which may have included this crystal."]}, "caution": "Some of these results are doubtful; see the notes after them.", "values": {"optical_gap_by_G₀W₀_and_the_Bethe–Salpeter_equation_in_eV": 4.63, "energy_of_the_lowest_direct_exciton_by_G₀W₀_and_the_Bethe–Salpeter_equation_in_eV": 4.63, "excess_of_the_least_direct_gap_over_the_band_gap_by_G₀W₀_before_the_exciton_in_eV": 0, "binding_energy_of_the_exciton_that_the_optical_gap_counts_in_eV": 0.38, "band_gap_by_G₀W₀_before_the_exciton_in_eV": 5.01, "is_found_to_have_a_dark_or_weak_lowest_exciton_with_no_bright_line_within_0.4_eV_(counted_as_no_if_its_brightness_isn't_calculated)": false}, "structure": {"cell": {"a": 14.249, "c": 9.516}, "sites": [["Zn", "18f", 0.0215, 0.2117, 0.0843], ["Zn", "18f", 0.0243, 0.2152, 0.4172], ["Ge", "18f", 0.0196, 0.2143, 0.7498], ["O", "18f", 0.0027, 0.3279, 0.7485], ["O", "18f", 0.0842, 0.2088, 0.9037], ["O", "18f", 0.0877, 0.2106, 0.5976], ["O", "18f", 0.1015, 0.2142, 0.2501]], "relaxed_in": "r²SCAN", "starting_structure": "a measured one from the Crystallography Open Database"}, "notes_on_the_results": {"notes": ["Optical gap by G₀W₀ and the Bethe–Salpeter equation, in the DFT code, from r²SCAN's states on its structure from r²SCAN. Spin–orbit coupling, phonons and the ions' screening are left out. G₀W₀'s gap includes the effect of the self-energy's off-diagonal terms.", "Band gap by G₀W₀: 5.01 eV, direct, at Γ. Other k-points, in another valley or along a flat band, lie so near an edge in energy that whether the gap is direct is too close to tell. Taken at face value, the valence band is 0.04 eV lower at the zone-boundary point k = (0.5, 0.5, 0) than at Γ. Here k is in the reciprocal axes of the conventional cell. The band gap includes +0.57 eV from the DFT code's correction for its incomplete basis, and −0.09 eV from the self-energy's off-diagonal terms, which let the bands mix. The exciton's binding energy is calculated without either.", "On r²SCAN's bands, all moved by one shift, the equation binds the lowest singlet exciton by 0.41 eV below the least direct gap, with an electronic permittivity of 3.08 in the random-phase approximation, after numerical corrections to the 0.45 and 0.41 eV that meshes of 64 and 125 k-points give. On G₀W₀'s own levels, by a run on a coarse mesh, that becomes 0.38 eV.", "The lowest singlet is dark, with an oscillator strength under 0.0001 per nm³. It sets the optical gap all the same, since it can still absorb a little, by itself or with a phonon. The first bright line lies about 63 meV above it.", "Optical gap: 4.63 eV, with a numerical error of about 0.25 eV. That error's share from the basis isn't measured for this crystal, but is taken as 40% of G₀W₀'s correction for it, and at least 0.25 eV.", "Where r²SCAN mixes Zn's filled 3d levels into the valence top, the off-diagonal terms can undo part of that and raise the top, though no second code has checked by how much. Any remark on the bands' order is for the states before they mix.", "The compact d levels of Zn converge very slowly with the basis in GW, so where they form a band edge, the gap rests on the DFT code's correction for that basis, and may be off by a few tenths of an eV. But its accuracy isn't established for Zn, where the error may be larger.", "The self-energy's off-diagonal terms, which G₀W₀ usually leaves out, are included here. They change its band gap by −0.09 eV, and that figure may be off by an amount that isn't measured for this crystal."], "on_the_method": {"caveats": ["The compact d levels of Zn converge very slowly with the basis in GW, so where they form a band edge, the gap rests on the DFT code's correction for that basis, and may be off by a few tenths of an eV. But its accuracy isn't established for Zn, where the error may be larger.", "The self-energy's off-diagonal terms, which G₀W₀ usually leaves out, are included here. They change its band gap by −0.09 eV, and that figure may be off by an amount that isn't measured for this crystal."], "uncertainty_of_the_calculation": {"optical gap": "0.25 eV"}}}, "run_times": {"this_calculation": ["G₀W₀@r²SCAN quasiparticle energies with their ground state, 2 runs (42 atoms, 1,452 bands, 100 eV screening cutoff): 29 s (4 k-points) and 29 s (2×2×2 k-mesh) on 16 vCPUs (AMD EPYC).", "G₀W₀@r²SCAN quasiparticle energies without the basis correction, with their ground state (42 atoms, 2×2×2 k-mesh, 1,452 bands, 100 eV screening cutoff): 88 s on 16 vCPUs (Intel Xeon).", "G₀W₀@r²SCAN quasiparticle energies with the basis correction, with their ground state (42 atoms, 2×2×2 k-mesh, 917 bands, 101 eV screening cutoff): 83 s on 16 vCPUs (Intel Xeon).", "G₀W₀@r²SCAN quasiparticle energies with the basis correction and off-diagonal terms, with their ground state (42 atoms, 2×2×2 k-mesh, 917 bands, 101 eV screening cutoff): 68 s on 16 vCPUs (Intel Xeon).", "r²SCAN single point with band energies, 3 runs (42 atoms): from 9 s (3×3×3 k-mesh, bands at 1 k-point) to 20 s (80 k-points, bands at 53 k-points) on 16 vCPUs, summing to 41 s.", "r²SCAN DFPT permittivity and Born charges with their ground state (42 atoms, 54 k-points, 96-point k-mesh for the field's response in a reduced basis): 32 min on 16 vCPUs (Intel Xeon).", "BSE@r²SCAN singlet and triplet excitons with their ground state and RPA screening, 4 runs (42 atoms, 38 valence and 2 conduction bands, 448 empty bands in the screening, 50 eV screening cutoff): from 67 s (2×2×2 k-mesh) to 5.3 min (3×3×3 k-mesh) on 16 vCPUs (AMD EPYC), summing to 12 min.", "BSE@r²SCAN singlet and triplet excitons with their ground state and RPA screening, 2 runs (42 atoms, 38 valence and 2 conduction bands, 448 empty bands in the screening, 50 eV screening cutoff): 15 min (4×4×4 k-mesh) and 2.3 h (5×5×5 k-mesh) on 60 vCPUs (AMD EPYC).", "BSE@r²SCAN singlet and triplet excitons with their ground state and RPA screening (42 atoms, 3×3×3 k-mesh, 111 valence and 13 conduction bands, 1,461 empty bands in the screening, 110 eV screening cutoff): 39 min on 32 vCPUs (AMD EPYC).", "BSE@G₀W₀@r²SCAN singlet exciton with its quasiparticle energies and ground state (42 atoms, 4×4×4 k-mesh, 38 valence and 2 conduction bands, 1,266 empty bands in the screening, 100 eV screening cutoff): 4.9 h on 16 vCPUs (AMD EPYC).", "Together these used 268 vCPU-hours."]}}